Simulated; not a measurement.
{"about": "The threshold displacement energy is the least kinetic energy that one atom of a crystal has to be given for a defect to be left behind. It decides which ions and electrons damage the crystal in plasma etching, ion implantation and electron microscopy, and it depends strongly on the direction of the kick.", "case": "Si, bonded to 4 C, in SiC (4H structure), kicked in one direction (random direction 2, along [1 −0.01 −0.99 −0.23], 4° from pointing at a bonded neighbour)", "series": ["Displacing Si, bonded to 4 C, in SiC (4H structure), as the kick's direction (indexed in hexagonal axes) changes", "Displacing an atom A, bonded to 4 X, in crystals AX of the 4H structure, with the kick's direction fixed (random direction 2, along [1 −0.01 −0.99 −0.23], 4° from pointing at a bonded neighbour), as the crystal changes"], "method": "Born–Oppenheimer molecular dynamics in r²SCAN, in VASP (plane waves to 400 eV, the PAW files Si_GW, C_GW_new, the Γ point alone, no spin, and Gaussian smearing of 0.1 eV), in a cell of 192 atoms at the lattice constants of r²SCAN. One atom of the relaxed crystal is given the kick, and our own velocity Verlet integrator moves the atoms on VASP's forces. Friction on the half of the atoms that lie farthest from the kick stands in for the rest of the crystal. A trajectory ends once every atom is back on a site of its own element, though not necessarily its first one, or once the damage has stopped changing. What is left is then relaxed, and counts as damage if an atom is still out of place and the cell lies over 0.5 eV above the perfect one. The kick is raised in strides of 20%, or more while no atom gets far, and the first stride that leaves damage is halved. Where an atom first went over 1.8 bonds and came back, at under two thirds of the threshold, the kicks 9.5% on either side are tried too. Of this element's two sites, the struck one is that with an atom of the other element 3.15 Å away along c.", "limits": "The nuclei are classical and start at rest, with no thermal or zero-point motion, which would blur the threshold. The electrons stay in their lowest state without spin, so excited states and doping play no part. The cell as a whole is neutral, though a vacancy and an interstitial in it can take opposite charges. Damage counts as lasting if it's still there at the end, however small the barrier to its healing, so much of it may not survive at room temperature. A stronger kick doesn't always leave more damage, and a narrow window of damage can be missed between the kicks that were tried, or below them.", "tests_of_the_method": "The cell's size, the friction and the rules for ending a trajectory were tested without DFT, on 180 thresholds in eight classical models of Si, diamond, SiC, GaN, CdTe, quartz and MgO, against longer runs in cells of about 4,000 atoms with no friction, and with the damage relaxed in both. Of the thresholds for any damage, 60% were the same and 86% within 20%, but 8% differed by over a factor of 1.5, and those for a vacancy and an interstitial did about as well. In the same models a search in steps of 9.5% found a lower window of damage in a tenth of the cases, a median 30% lower. The PAW files' errors at short range are from two free atoms' energy in r²SCAN, in VASP at 400 eV, less that with all electrons, in PySCF. Of 24 relaxed vacancy–interstitial pairs that were drawn at random (in Al2O3, AlN, GaAs, Ge, MgO, Si3N4, SiC, SiGe, SiO2), and run for 0.5 ps at about 250 K, 24 lasted. ", "lab_check": "In tetrahedral semiconductors this method passed its check against measurements. It sets r²SCAN's least threshold for a vacancy and an interstitial, over 10 to 16 directions, against one study's least threshold for each atom, as measured by irradiation with electrons: Si in Si, 10.4 against 12.9 eV (−19%, Loferski and Rappaport, Phys. Rev. 111, 432 (1958)); Ge in Ge, 9.52 against 14.5 eV (−34%, Loferski and Rappaport, Phys. Rev. 111, 432 (1958)); C in diamond, 31.1 against 35 eV (−11%, Phys. Rev. B 14, 3690 (1976)); C in SiC (3C), 18 against 21 eV (−14%, Limoge, C. R. Physique 9, 370 (2008)); As in GaAs, 10.4 against 10 eV (+4%, Barry et al., IEEE Trans. Nucl. Sci. 37, 1726 (1990)); P in InP, 10.4 against 8 eV (+30%, Massarani and Bourgoin, Phys. Rev. B 34, 2470 (1986)); Ga in GaN, 23.7 against 19 eV (+25%, IEEE Trans. Nucl. Sci. (2002)). The median error is 19%, against a pass mark of 25%. Of the 13 pairs whose measured values differ by a factor of 1.5 or more, 11 are in the right order, against a mark of 80%, and the error in their log ratios is 32% of those ratios' size, against a mark of 50%. Our rule for an empty site was changed after InP's first results had been seen. That is 7 of the 14 atoms that were planned, and the rest were left out for their cost and their little use in chips. Indium in InP wasn't among them, as its two measurements disagree (3 to 4 eV, and 6.7), but our 10.4 eV is at least 55% over both, and with 6.7 the pairs' order would just miss its mark. Our damage may be among any element and has to last only a picosecond or less, whereas a measurement is put down to one element, and sees only defects that last far longer.", "crystal_in_r²SCAN": {"name": "SiC (4H structure)", "axes_in_which_directions_are_indexed_Å": {"a": [3.077, 0.0, 0.0], "b": [-1.539, 2.665, 0.0], "c": [0.0, 0.0, 10.075]}, "volume_per_atom_Å³": 10.33, "masses_Da": {"Si": 28.08, "C": 12.01}, "shortest_distance_between_the_supercell's_images_Å": 13.7, "the_struck_atom's_bonds_Å": {"C": [1.88, 1.88, 1.88, 1.89]}, "the_struck_atom's_Bader_charge": 2.74, "mean_Bader_charges": {"Si": 2.74, "C": -2.74}}, "direction": {"name": "random direction 2, along [1 −0.01 −0.99 −0.23], 4° from pointing at a bonded neighbour", "unit_vector": [0.8, 0.452, -0.394], "atoms_near_its_line": [{"element": "C", "ahead_Å": 1.88, "aside_Å": 0.13}, {"element": "Si", "ahead_Å": 2.44, "aside_Å": 1.88}, {"element": "Si", "ahead_Å": 2.46, "aside_Å": 1.84}, {"element": "Si", "ahead_Å": 2.62, "aside_Å": 1.62}]}, "threshold_displacement_energy_in_r²SCAN": {"for_any_lasting_damage": {"eV": 19.7, "between_eV": [18.8, 20.6]}, "for_a_vacancy_and_an_interstitial": {"eV": 19.7, "between_eV": [18.8, 20.6]}, "about": "Each is the middle of the two kicks that it lies between. The second needs an empty site: one that is left over when as many sites as possible are each given an atom of their own, within 0.8 of their shortest bond, or 0.65 for an atom of another element that has a nearer site. The second is usually sought up to three times the first, or 153 eV. The first also counts switched bonds and swapped atoms, if they cost over 0.5 eV. Either counts damage among any of the crystal's elements, and not only the struck one."}, "kicks_tried_in_r²SCAN": [{"kick_eV": 11.9, "outcome": "no damage: the crystal healed", "farthest_move_of_the_struck_atom_Å": 0.79, "most_kinetic_energy_of_another_atom_eV": 5.4, "fs": 77, "steps": 43, "drift_in_energy_as_percent_of_the_kick": 0.6}, {"kick_eV": 14.3, "outcome": "no damage: the crystal healed", "farthest_move_of_the_struck_atom_Å": 0.86, "most_kinetic_energy_of_another_atom_eV": 6.9, "fs": 80, "steps": 49, "drift_in_energy_as_percent_of_the_kick": 0.1}, {"kick_eV": 17.2, "outcome": "no damage: the crystal healed", "farthest_move_of_the_struck_atom_Å": 0.94, "most_kinetic_energy_of_another_atom_eV": 8.7, "fs": 116, "steps": 74, "drift_in_energy_as_percent_of_the_kick": -0.2}, {"kick_eV": 18.8, "outcome": "no damage: the crystal healed", "farthest_move_of_the_struck_atom_Å": 0.99, "most_kinetic_energy_of_another_atom_eV": 9.7, "fs": 135, "steps": 92, "drift_in_energy_as_percent_of_the_kick": -0.8}, {"kick_eV": 20.6, "outcome": "damage (empty sites: 1 C; atoms between sites or sharing one: 2 C)", "farthest_move_of_the_struck_atom_Å": 1.04, "most_kinetic_energy_of_another_atom_eV": 10.9, "stored_energy_eV": 10.71, "fs": 282, "steps": 109, "drift_in_energy_as_percent_of_the_kick": -0.2}], "course_of_the_weakest_damaging_kick_in_r²SCAN": {"kick_eV": 20.6, "columns": ["fs", "the struck atom's distance from its site, Å", "its kinetic energy, eV", "the cell's potential energy, eV"], "rows": [[3.78, 0.44, 16.57, 3.78], [5.7, 0.62, 10.77, 7.96], [7.75, 0.77, 4.88, 8.97], [11.5, 0.92, 1.08, 7.94], [16.66, 1.01, 0.22, 11.83], [25.39, 1.03, 0.09, 16.37], [37.42, 0.89, 0.49, 17.46], [54.77, 0.48, 1.05, 17.0], [84.02, 0.17, 0.19, 15.66], [123.0, 0.21, 0.23, 15.42], [184.74, 0.3, 0.06, 14.34], [275.71, 0.14, 0.04, 13.54]], "highest_potential_energy": {"eV": 17.47, "as_percent_of_the_kick": 85, "fs": 39.7, "the_struck_atom's_distance_from_its_site_Å": 0.85}, "most_kinetic_energy_of_another_atom": {"element": "C", "eV": 10.87, "fs": 10.7}, "closest_approaches_Å": {"C–C": 1.29, "C–Si": 1.33, "Si–Si": 2.33}, "error_of_the_PAW_files_for_two_free_atoms_that_close_as_percent_of_the_kick": {"C–C": 0.1, "C–Si": 0.0}}, "what_it_leaves_in_r²SCAN": {"kick_eV": 20.6, "the_struck_atom_ends": "on its own site, 0.2 Å from its start", "empty_sites": [{"element": "C", "from_the_struck_atom's_site_Å": 1.88}], "atoms_out_of_place": 2, "those_atoms": [{"atom": "another C (number 23)", "moved_Å": 2.49, "nearest_site": "C", "from_that_site_Å": 0.68, "from_the_nearest_empty_site_or_its_periodic_image_Å": 2.49, "shares_that_site_with_number": 55, "neighbours_Å": [["C", 1.36], ["Si", 1.88], ["Si", 1.92], ["Si", 1.95]]}, {"atom": "another C (number 55)", "moved_Å": 0.86, "nearest_site": "C", "from_that_site_Å": 0.86, "from_the_nearest_empty_site_or_its_periodic_image_Å": 3.31, "shares_that_site_with_number": 23, "neighbours_Å": [["C", 1.36], ["Si", 1.74], ["Si", 1.91]]}], "atoms_that_took_a_like_atom's_site": 0, "stored_energy_eV": 10.71, "stored_as_percent_of_the_kick": 52}, "energies_by_method": {"about": "Single points in VASP, without spin, on the r²SCAN structures from the kick of 20.6 eV, each less the perfect cell's energy in the same method. They show how far the methods agree on the energies behind the threshold, and aren't thresholds themselves.", "potential_energy_of_its_highest_frame": {"r²SCAN": {"eV": 17.47}, "PBEsol": {"eV": 15.87, "percent_over_r²SCAN": -9.2}, "RPBE": {"eV": 16.24, "percent_over_r²SCAN": -7.0}, "HSE06": {"eV": 17.84, "percent_over_r²SCAN": 2.1}, "with_other_settings": {"r²SCAN on four k-points": {"eV": 17.53, "percent_over_r²SCAN": 0.4}}, "the_methods_agree_on_its_sign": true}, "energy_stored_in_the_relaxed_damage": {"r²SCAN": {"eV": 10.71}, "PBEsol": {"eV": 9.76, "percent_over_r²SCAN": -8.9}, "RPBE": {"eV": 10.0, "percent_over_r²SCAN": -6.6}, "HSE06": {"eV": 10.69, "percent_over_r²SCAN": -0.2}, "with_other_settings": {"r²SCAN on four k-points": {"eV": 10.72, "percent_over_r²SCAN": 0.1}}, "the_methods_agree_on_its_sign": true}, "spin": "In r²SCAN, a start from parallel moments on the atoms around the damage finds no lower state with spin."}, "projectiles_from_r²SCAN's_threshold_for_any_damage": {"about": "The least energy with which each could hand a free atom of this element 19.7 eV, in one head-on collision. These aren't a real ion's thresholds: it loses energy on its way in and pushes on several atoms at once, but in a compound can hand on more by way of another element's atom.", "ions_eV": {"H": 147.0, "He": 45.1, "B": 24.5, "F": 20.5, "Ar": 20.3, "As": 24.8, "Xe": 33.9}, "electron_keV": 209.0}, "structures": {"about": "Lengths are in Å, positions are Cartesian, and atoms are counted from 0.", "primitive_cell": {"symbols": ["Si", "Si", "Si", "Si", "C", "C", "C", "C"], "cell": [[3.0771, 0.0, 0.0], [-1.5386, 2.6649, 0.0], [0.0, 0.0, 10.075]], "positions": [[1.5386, 2.6649, 10.0748], [0.0, 0.0, 5.0373], [0.0, 1.7766, 2.519], [1.5386, 0.8883, 7.5565], [0.0, 0.0, 1.8881], [0.0, 0.0, 6.9256], [0.0, 1.7766, 4.4136], [1.5386, 0.8883, 9.4511]]}, "struck_atom_of_the_primitive_cell": 0, "supercell_in_primitive_vectors": [[-3, 0, 1], [3, 0, 1], [5, 4, 0]], "struck_atom_of_the_supercell": {"number": 0, "starts_at": [-4.616, 2.665, 20.15]}, "supercell_after_the_kick_of_20.6_eV": {"symbols": ["Si", "Si", "Si", "Si", "C", "C", "C", "C", "Si", "Si", "Si", "Si", "C", "C", "C", "C", "Si", "Si", "Si", "Si", "C", "C", "C", "C", "Si", "Si", "Si", "Si", "C", "C", "C", "C", "Si", "Si", "Si", "Si", "C", "C", "C", "C", "Si", "Si", "Si", "Si", "C", "C", "C", "C", "Si", "Si", "Si", "Si", "C", "C", "C", "C", "Si", "Si", "Si", "Si", "C", "C", "C", "C", "Si", "Si", "Si", "Si", "C", "C", "C", "C", "Si", "Si", "Si", "Si", "C", "C", "C", "C", "Si", "Si", "Si", "Si", "C", "C", "C", "C", "Si", "Si", "Si", "Si", "C", "C", "C", "C", "Si", "Si", "Si", "Si", "C", "C", "C", "C", "Si", "Si", "Si", "Si", "C", "C", "C", "C", "Si", "Si", "Si", "Si", "C", "C", "C", "C", "Si", "Si", "Si", "Si", "C", "C", "C", "C", "Si", "Si", "Si", "Si", "C", "C", "C", "C", "Si", "Si", "Si", "Si", "C", "C", "C", "C", "Si", "Si", "Si", "Si", "C", "C", "C", "C", "Si", "Si", "Si", "Si", "C", "C", "C", "C", "Si", "Si", "Si", "Si", "C", "C", "C", "C", "Si", "Si", "Si", "Si", "C", "C", "C", "C", "Si", "Si", "Si", "Si", "C", "C", "C", "C", "Si", "Si", "Si", "Si", "C", "C", "C", "C"], "cell": [[-9.2314, 0.0, 10.075], [9.2314, 0.0, 10.075], [9.2314, 10.6595, 0.0]], "positions": [[-4.59, 2.84, 20.21], [-6.15, 0.0, 15.12], [-6.16, 1.78, 12.6], [-4.6, 0.89, 17.66], [-6.15, 0.0, 11.97], [-6.14, 0.0, 17.01], [-6.15, 1.78, 14.5], [-4.59, 0.96, 19.55], [-1.59, 2.67, 19.93], [-3.08, 0.01, 15.12], [-3.08, 1.79, 12.6], [-1.51, 0.84, 17.6], [-3.08, 0.02, 11.97], [-3.08, -0.01, 17.0], [-3.07, 1.78, 14.49], [-1.53, 0.85, 19.49], [-3.31, 5.24, 20.29], [-4.6, 2.67, 15.14], [-4.62, 4.44, 12.59], [-2.93, 3.44, 17.7], [-4.62, 2.67, 11.96], [-4.57, 2.66, 17.04], [-4.62, 4.43, 14.49], [-1.61, 5.56, 19.38], [1.54, 2.68, 10.07], [0.0, 0.0, 5.03], [-0.03, 1.79, 2.46], [1.54, 0.89, 7.55], [-0.01, 0.0, 1.88], [0.0, 0.0, 6.92], [-0.01, 1.78, 4.38], [1.55, 0.91, 9.45], [1.57, 2.61, 20.14], [0.02, 0.0, 15.11], [0.01, 1.79, 12.58], [1.56, 0.86, 17.63], [0.0, 0.02, 11.97], [0.03, -0.03, 16.99], [0.03, 1.77, 14.46], [1.56, 0.86, 19.52], [0.07, 5.19, 20.13], [-1.51, 2.65, 15.07], [-1.54, 4.45, 12.59], [0.06, 3.5, 17.58], [-1.54, 2.67, 11.96], [-1.46, 2.6, 16.92], [-1.53, 4.43, 14.48], [0.06, 3.46, 19.48], [-1.56, 8.32, 20.27], [-3.08, 5.29, 15.11], [-3.08, 7.1, 12.6], [-1.52, 6.09, 17.54], [-3.09, 5.33, 11.96], [-3.08, 5.25, 17.01], [-3.07, 7.09, 14.51], [-2.07, 6.67, 20.02], [4.61, 2.69, 20.15], [3.09, -0.01, 15.11], [3.06, 1.77, 12.6], [4.62, 0.88, 17.63], [3.08, 0.0, 11.96], [3.1, -0.02, 17.0], [3.08, 1.76, 14.49], [4.6, 0.92, 19.53], [3.07, 5.33, 20.15], [1.56, 2.65, 15.1], [1.54, 4.44, 12.59], [3.1, 3.54, 17.63], [1.54, 2.67, 11.96], [1.59, 2.63, 16.98], [1.55, 4.43, 14.48], [3.08, 3.56, 19.52], [1.53, 8.01, 20.16], [0.02, 5.31, 15.08], [0.0, 7.11, 12.59], [1.54, 6.21, 17.62], [-0.01, 5.34, 11.96], [0.04, 5.28, 16.95], [0.0, 7.1, 14.49], [1.5, 6.22, 19.51], [0.02, 10.71, 20.15], [-1.54, 7.97, 15.13], [-1.54, 9.77, 12.6], [0.0, 8.88, 17.64], [-1.54, 8.0, 11.97], [-1.53, 7.94, 17.06], [-1.54, 9.76, 14.5], [0.02, 8.94, 19.54], [7.69, 2.68, 20.15], [6.16, 0.0, 15.11], [6.13, 1.79, 12.57], [7.7, 0.89, 17.63], [6.15, 0.0, 11.96], [6.16, -0.01, 16.99], [6.16, 1.78, 14.48], [7.69, 0.91, 19.53], [6.14, 5.34, 20.15], [4.62, 2.65, 15.11], [4.59, 4.43, 12.65], [6.16, 3.55, 17.63], [4.58, 2.67, 12.02], [4.63, 2.65, 17.0], [4.6, 4.44, 14.53], [6.15, 3.56, 19.53], [4.61, 8.0, 20.15], [3.07, 5.33, 15.12], [3.08, 7.11, 12.6], [4.62, 6.22, 17.63], [3.07, 5.34, 11.96], [3.08, 5.33, 17.01], [3.08, 7.11, 14.49], [4.6, 6.22, 19.53], [3.1, 10.7, 20.15], [1.54, 8.0, 15.12], [1.54, 9.78, 12.59], [3.08, 8.88, 17.64], [1.54, 8.0, 11.97], [1.54, 7.99, 17.01], [1.54, 9.78, 14.49], [3.08, 8.9, 19.53], [9.21, 5.34, 20.15], [7.69, 2.66, 15.1], [7.66, 4.43, 12.58], [9.24, 3.55, 17.63], [7.63, 2.69, 11.84], [7.7, 2.66, 16.99], [7.69, 4.44, 14.48], [9.22, 3.56, 19.52], [7.68, 8.0, 20.15], [6.15, 5.33, 15.11], [6.15, 7.12, 12.61], [7.69, 6.22, 17.63], [6.12, 5.33, 12.07], [6.16, 5.33, 17.0], [6.15, 7.12, 14.51], [7.67, 6.22, 19.53], [6.15, 10.68, 20.15], [4.62, 8.0, 15.12], [4.62, 9.78, 12.6], [6.15, 8.88, 17.63], [4.62, 8.0, 11.97], [4.61, 7.99, 17.01], [4.62, 9.77, 14.49], [6.14, 8.89, 19.53], [12.25, 5.34, 20.14], [10.76, 2.66, 15.1], [10.76, 4.44, 12.59], [12.33, 3.55, 17.64], [10.76, 2.66, 11.95], [10.78, 2.66, 16.99], [10.76, 4.44, 14.48], [12.27, 3.58, 19.52], [10.76, 8.0, 20.15], [9.23, 5.32, 15.11], [9.23, 7.12, 12.59], [10.77, 6.21, 17.63], [9.21, 5.33, 11.93], [9.23, 5.33, 17.0], [9.23, 7.1, 14.49], [10.73, 6.23, 19.52], [9.23, 10.65, 20.14], [7.69, 8.0, 15.12], [7.7, 9.83, 12.65], [9.24, 8.87, 17.63], [7.7, 8.07, 12.05], [7.7, 7.99, 17.0], [7.7, 9.79, 14.52], [9.23, 8.88, 19.52], [13.85, 7.99, 20.15], [12.3, 5.32, 15.11], [12.31, 7.11, 12.59], [13.85, 6.18, 17.63], [12.3, 5.33, 11.96], [12.31, 5.31, 16.99], [12.31, 7.1, 14.49], [13.76, 6.23, 19.51], [12.32, 10.65, 20.15], [10.77, 7.98, 15.11], [10.77, 9.78, 12.59], [12.32, 8.86, 17.64], [10.77, 8.0, 11.96], [10.78, 7.98, 17.0], [10.78, 9.76, 14.48], [12.31, 8.88, 19.53], [15.36, 10.74, 20.16], [13.85, 7.98, 15.12], [13.85, 9.77, 12.59], [15.39, 8.88, 17.64], [13.85, 7.99, 11.97], [13.86, 7.97, 17.01], [13.86, 9.76, 14.49], [15.33, 9.0, 19.53]]}}, "run_times": ["r²SCAN relaxation of the crystal's own cell in VASP (8 atoms): 116 s on 16 vCPUs (AMD EPYC).", "r²SCAN relaxation in VASP (192 atoms): 622 s on 32 vCPUs (AMD EPYC).", "a leg of a r²SCAN trajectory in VASP, 8 runs (192 atoms): 1,060 to 3,668 s each on 32 vCPUs (AMD EPYC, Intel Xeon).", "r²SCAN relaxation after a trajectory, in VASP (192 atoms): 725 s on 32 vCPUs (Intel Xeon).", "single points in VASP (r²SCAN, PBEsol, RPBE), 3 runs (192 atoms): 208 to 808 s each on 32 vCPUs (AMD EPYC, Intel Xeon).", "single point in VASP (r²SCAN), 4 runs (192 atoms): 301 to 602 s each on 32 vCPUs (AMD EPYC, Intel Xeon).", "single points in VASP (r²SCAN, HSE06), 3 runs (192 atoms): 1,140 to 1,440 s each on 32 vCPUs (AMD EPYC, Intel Xeon).", "r²SCAN single point in VASP, with Bader's charges by critic2 (192 atoms): 201 s on 32 vCPUs (AMD EPYC)."]}